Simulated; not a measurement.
{"formula": "YMnO3", "space_group": "Pnma", "property": "a calculation that gave no result", "of": {"calculation": "magnetocrystalline anisotropy", "settings": {"functional": "r2SCAN", "self-consistent": false}}, "method": {"name": "magnetocrystalline anisotropy, for the crystal as relaxed in r²SCAN+U (U = 1.7 eV on Mn)", "program": "dft"}, "notes": ["The remaining notes are on the crystal's structure and ground state.", "A real form can lie above another if it is made at high pressure or temperature. DFT can also misrank two forms, as r²SCAN puts rutile above anatase, and hcp Co above bcc.", "In our tests on oxides, the gap in r²SCAN with a U missed measured ones by 0.5 eV on average, and was about as often too wide as too narrow.", "r²SCAN+U can choose the wrong magnetic order, or give one to a crystal that really has none."], "structure": {"cell": {"a": 5.834, "b": 7.388, "c": 5.278}, "sites": [["Y", "4c", 0.0831, 0.25, 0.4821], ["Mn", "4a", 0, 0, 0], ["O", "4c", 0.4603, 0.25, 0.6146], ["O", "8d", 0.1731, 0.5545, 0.7018]], "relaxed_in": "r²SCAN+U (U = 1.7 eV on Mn)", "starting_structure": "a calculated one from the Materials Project"}, "ground_state": {"method": "r²SCAN+U", "program": "dft", "energy_above_hull_meV_per_atom": 7, "magnetic_order": "ferromagnetic"}, "notes_on_the_results": {"notes": ["The anisotropy is not settled, since the spins' response to spin–orbit coupling comes out unstable. An unstable response may be the method's fault, or the calculated collinear order may be no minimum.", "The remaining notes are on the crystal's structure and ground state.", "The crystal lies 7 meV per atom above another structure of this formula, a measured one (COD 2011820) in space group P6_3cm."]}, "run_times": {"this_calculation": ["r²SCAN single point with force-theorem magnetic anisotropy, stopped by an error, 3 runs (20 atoms, 90 k-points, spin-polarised): 34 to 53 s each on 16 vCPUs (AMD EPYC), summing to 2.0 min."]}}